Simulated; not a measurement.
{"fragment": "CH2CHNCH2", "formula": "C3H5N", "face": "NiSi₂(111)", "about": "Part of a network of reactions for the thermal atomic layer deposition of NiSi2 on itself. The slab was cut from the crystal at rev-vdW-DF2's lattice (a = 5.437 Å), and is 10.9 Å thick, with its lowest 50% of atoms held and Si outermost. In rev-vdW-DF2 it had the lowest surface energy of 18 endings of 9 low-index faces that aren't polar, each in its smallest cell, at chemical potentials midway between those of the film's equilibria with its two neighbouring solids. In rev-vdW-DF2's tests of this slab with Cl, CO and an adatom, a finer k-mesh than the energies' moved an energy of adsorption by up to 0.02 eV (2.5%), a wider cell (where the site was the same) by 0.009 eV (1.1%), and more held layers by 0.01 eV (1.2%), where the percentages are of those energies' mean size.", "method": "Plane-wave PAW DFT. rev-vdW-DF2 made the structures and vibrations, from starts that learned potentials proposed, and r²SCAN+rVV10, optB88-vdW and RPBE are single points on those structures. optB88-vdW is close kin to rev-vdW-DF2, so their agreement shows little, and RPBE has no dispersion, so it binds large fragments too weakly. A star marks what is adsorbed. Each fragment is alone in its cell on a clean face, where a film that grows is crowded and rough. Energies are electronic, with no zero-point energy unless they say so. The slab is Ni36Si72, with its lowest 54 atoms held, in a cell of 1.15 nm² by 27.5 Å, with a dipole correction. Its k-mesh is 2×2 shifted for structures and 3×3 shifted for energies, which are extrapolated from a Gaussian smearing of 0.2 eV. Each energy had a search for lower electronic states. rev-vdW-DF2's also tested for a magnet, and the other methods have spin only where it found one. Free molecules and solids were relaxed in rev-vdW-DF2 too, in cells and meshes of their own, and each method has one cutoff for them and the slab. Atoms count as bonded within 1.22 times the sum of their covalent radii plus 0.1 Å, and hollows of different stacking aren't told apart. Wavenumbers are with the slab held still, so by the reduced mass the stretch of a bond to one of its atoms is too low, by up to about half where that atom is much the lighter.", "search": "The learned potential PET-MAD relaxed 112 starts, which were made by docking it at random sites. It then tried 64 changes to the lowest. Another learned potential relaxed 144 more starts. DFT relaxed 5 of the proposed structures.", "known_errors": ["Against 9 binding energies of H, O and small molecules on Ru, Rh and Ir, derived from measurements, the mean absolute error was 0.33 eV (29% of the mean size) in rev-vdW-DF2, 0.49 (43%) in r²SCAN+rVV10, 0.33 (29%) in optB88-vdW and 0.29 (25%) in RPBE. In rev-vdW-DF2, all of them were too strong. RPBE's error is mostly that of NH₃ and two alkanes, which it binds too weakly or not at all. In rev-vdW-DF2, 7 differences between them of over 0.2 eV (0.61 on average) were 25% off, and 100% had the right sign. So rev-vdW-DF2 missed our pass mark (0.2 eV and 25%, with differences under 50% off and 85% right in sign). Trends between faces are barely tested. No measured case had a halogen, a precursor or a large ligand, or was on Mo or a compound.", "A random 75 early fragments were searched again, about three times as hard and from another seed. In rev-vdW-DF2 that found a state over 0.1 eV lower (3% of a mean formation energy) in 6 of them, by at most 0.8 eV. The larger ones among them had had about 50 to 65 starts on PET-MAD, where later ones have 112."], "adsorption_energy_eV": {"reaction": "CH2CHNCH2(g) → CH2CHNCH2*", "rev-vdW-DF2": -1.94, "r²SCAN+rVV10": -2.26, "optB88-vdW": -1.96, "RPBE": -1.03, "range": "1.23 eV, 68% of their mean size (0.32 eV without RPBE)", "signs": "agree"}, "formation_energy_eV": {"reaction": "3 CH4(g) + NH3(g) → CH2CHNCH2* + 5 H2(g)", "rev-vdW-DF2": 3.08, "r²SCAN+rVV10": 3.37, "optB88-vdW": 2.96, "RPBE": 4.29, "range": "1.33 eV, 39% of their mean size (0.41 eV without RPBE)", "signs": "agree"}, "desorption": {"about": "Whole, by detailed balance with an ideal gas, assuming that every collision sticks with no barrier, on 15 sites a nm². It may react sooner. The adsorbate's atoms vibrate harmonically on a rigid slab, with imaginary modes and those under 50 cm⁻¹ raised to that, which understates the entropy of what is loosely bound.", "°C": [200, 300, 400], "rev-vdW-DF2_zero_point_change_on_adsorbing_eV": 0.06, "free_energy_of_adsorption_at_10_Pa_eV": {"rev-vdW-DF2": [-0.51, -0.22, 0.07], "r²SCAN+rVV10": [-0.83, -0.54, -0.25], "optB88-vdW": [-0.53, -0.24, 0.05], "RPBE": [0.4, 0.69, 0.98]}, "log10_rate_constant_per_s": {"rev-vdW-DF2": [-1.4, 2.1, 4.5], "r²SCAN+rVV10": [-4.8, -0.8, 2.1], "optB88-vdW": [-1.6, 1.9, 4.3], "RPBE": [8.3, 10.1, 11.3], "range": [13.1, 10.9, 9.2], "range_without_RPBE": [3.4, 2.9, 2.4]}}, "in_rev-vdW-DF2": {"bonded": "C to 1 Si (×2)", "bonds_to_the_slab_Å": {"C1–Si(s)": [1.95], "C7–Si(s)": [1.95]}, "own_bonds_Å": {"C1–H2": 1.1, "C1–H3": 1.1, "C1–C4": 1.48, "C4–H5": 1.11, "C4–N6": 1.29, "N6–C7": 1.43, "C7–H8": 1.1, "C7–H9": 1.11}, "bader_charge_e": -1.17, "bader_charges_e": {"C1": -0.58, "H2": 0.03, "H3": 0.05, "C4": 0.63, "H5": 0.01, "N6": -1.12, "C7": -0.23, "H8": 0.03, "H9": 0.01}, "work_function_eV": {"clean": 4.74, "with_it": 4.52}, "largest_move_of_a_slab_atom_Å": 0.08, "wavenumbers_cm-1": "86 129 136 269 278 310 468 522 551 739 756 905 926 1038 1047 1108 1117 1159 1336 1390 1402 1593 2852 2878 2975 2987 3044", "poses_and_their_eV_above_it_on_the_structures_mesh": [["C to 1 Si (×2)", 0.0], ["C to 1 Si (×2)", 0.07], ["C to 1 Si (×2); N to 1 Si", 0.08]], "structure_Å": "C1 0.00 0.00 2.00; H2 0.27 -0.98 2.43; H3 -1.03 0.28 2.28; C4 0.99 1.06 2.28; H5 2.04 0.74 2.46; N6 0.70 2.31 2.14; C7 1.80 3.21 1.97; H8 1.57 4.23 2.33; H9 2.77 2.86 2.39; Si(s) 0.06 -0.10 0.05; Si(s) 2.00 3.28 0.03"}, "run_times": ["a search for a fragment's poses with the learned potential PET-MAD (117 atoms): 762 s on 16 vCPUs (AMD EPYC).", "relaxations with a learned potential, and not DFT (117 atoms): 38 s on one shared H100.", "rev-vdW-DF2 relaxation of a slab, 6 runs (108 to 117 atoms): 33 to 242 s each on 16 vCPUs (AMD EPYC, Intel Xeon).", "rev-vdW-DF2 single point on a slab, with a search for lower electronic states, 3 runs (108 to 117 atoms): 26 to 331 s each on 16 vCPUs (AMD EPYC).", "r²SCAN+rVV10 single point on a slab, with a search for lower electronic states, 2 runs (108 to 117 atoms): 128 to 264 s each on 16 vCPUs (AMD EPYC).", "optB88-vdW single point on a slab, with a search for lower electronic states, 2 runs (108 to 117 atoms): 47 to 161 s each on 16 vCPUs (AMD EPYC, Intel Xeon).", "RPBE single point on a slab, with a search for lower electronic states, 2 runs (108 to 117 atoms): 40 to 45 s each on 16 vCPUs (AMD EPYC).", "rev-vdW-DF2 force constants of an adsorbate by finite differences in the DFT code, 2 runs (117 atoms): 418 to 466 s each on 16 vCPUs (AMD EPYC)."]}